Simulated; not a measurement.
{"formula": "CsPr2Ag3Te5", "space_group": "Cmcm", "property": "band gap", "method": {"name": "HSE06, without phonons or spin–orbit coupling, but for the values that name the coupling", "program": "our DFT code", "known_error": "In our tests on 80 compounds of Cu or Ag, HSE06 missed the measured gap by 0.35 eV on average, and was usually too narrow."}, "notes": ["Real 4f levels can lie within the gap, and absorb light below it.", "Coordinates of k are in the reciprocal axes of the conventional cell.", "The remaining notes are on the crystal's structure and ground state.", "Pr is calculated as trivalent, with its 4f electrons held in the core, so their moment and levels are left out. Its PAW file is pslibrary's, regenerated with an added f projector that was set by agreement with VASP.", "The ground state's values with spin–orbit coupling are our DFT code's without it, plus the changes that VASP finds in r²SCAN, since our DFT code can't add it with our PAW files that hold 4f electrons in the core."], "caution": "The crystal's structure or ground state is in some doubt; see the notes after the results.", "values": {"band_gap_eV": 1.54, "gap_type": "indirect", "valence_top_at": "Γ", "conduction_bottom_at": "zone-boundary point k = (0, 1, 0)", "least_direct_gap_eV": 1.74, "least_direct_gap_at": "Γ", "band_gap_with_spin_orbit_eV": 1.35, "least_direct_gap_with_spin_orbit_eV": 1.55}, "structure": {"cell": {"a": 4.633, "b": 16.144, "c": 18.944}, "sites": [["Cs", "4c", 0, 0.0584, 0.25], ["Ag", "4c", 0, 0.3395, 0.25], ["Ag", "8f", 0, 0.4144, 0.5269], ["Pr", "8f", 0, 0.1909, 0.5934], ["Te", "4c", 0, 0.7442, 0.25], ["Te", "8f", 0, 0.17, 0.0732], ["Te", "8f", 0, 0.4419, 0.1212]], "relaxed_in": "r²SCAN+rVV10", "starting_structure": "a measured one from the Crystallography Open Database"}, "ground_state": {"method": "r²SCAN+rVV10", "program": "our DFT code", "energy_above_hull_meV_per_atom": 0, "band_gap_eV": 1.17, "band_gap_with_spin_orbit_eV": 0.98, "magnetic_order_without_4f_moments": "none"}, "notes_on_the_results": {"notes": ["The gap with spin–orbit coupling is HSE06's, less the 0.19 eV that the coupling takes from the gap in VASP's r²SCAN on this structure. That is only an estimate, and may be too wide, since VASP's band edges weren't searched for. The least direct gap with it is estimated in the same way. The coupling can't be added in our DFT code, since our PAW files with 4f electrons in the core are only scalar-relativistic.", "The remaining notes are on the crystal's structure and ground state.", "The ground state's band edges weren't searched for again with spin–orbit coupling, so its gap with that may be too wide."]}, "run_times": {"this_property": ["Our DFT code, HSE06 single point with band energies (22 atoms, 20 k-points, bands at 4 k-points): 7.2 min on 32 vCPUs (AMD EPYC)."]}}